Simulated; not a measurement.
{"formula": "Zn4SeS3", "space_group": "P-43m", "property": "point defect", "of": {"defect": "Al on Zn's site"}, "method": {"name": "r²SCAN supercell at one k-point, searched from several starting structures in PBEsol, corrected for its size, and set against HSE06's band edges, with the energies of the states that are stable or nearly so from a larger supercell of 96 atoms", "program": "VASP 6.6.1, with our DFT code for the band edges and the permittivity, and pydefect 0.10.1 for the correction", "known_error": "Twenty donors' levels were 0.15 eV from measured ones on average, but the seven deeper than 0.1 eV were 0.4 off and the worst 1.4; formation energies were 0.5 eV off for Schottky and Frenkel pairs, nearly all in halides, and a like calculation of neutral oxygen vacancies was 0.8 eV off; those tests had no larger supercell."}, "notes": ["Charges from +1 to −1 were calculated, in a supercell of 48 atoms whose images lie 9.5 Å apart. There, at one mean-value k-point, away from Γ, VASP relaxed nine defect structures with PBEsol, and then, with r²SCAN, the best at each charge that the defect held. A relaxation stops, often at its first step in the second functional, once it is predicted to gain under 4 meV more in the first or 8 meV in the second, and that gain is counted. One that runs out of steps may have up to 50 meV left. The size correction (after Kumagai and Oba) uses a static permittivity of 8.8.", "A DX centre isn't ruled out, since the search has missed that deep state of charge −1 in other such donors. Only the nearest neighbours are listed, so longer bonds may be left out. HSE06 often makes so wide a gap too narrow, by a few tenths of an eV or, in the widest, by over 2 eV, so levels may lie further from one edge or both than is given, and one just inside the true gap may be missed. The edges' error also passes into the formation energies of charged states, and of those with a shallow or localised carrier.", "The remaining notes are on the crystal's structure and ground state.", "The gap in r²SCAN is typically 20 to 30% too narrow, by our tests."], "structure": {"cell": {"a": 5.459}, "sites": [["Zn", "4e", 0.2563, 0.2563, 0.2563], ["Se", "1a", 0, 0, 0], ["S", "3c", 0, 0.5, 0.5]], "relaxed_in": "r²SCAN", "starting_structure": "an ordered model of a disordered alloy, made by putting other elements into a structure from the Materials Project or the Crystallography Open Database and relaxing it with the learned potential PET-OMat"}, "values": {"host_band_gap_eV": 3.03, "stable_charges": [1, 0], "transition_levels": [{"charges": "+1/0", "above_valence_band_eV": 3.0, "below_conduction_band_eV": 0.03, "kind": "shallow donor"}], "formation_energy_with_fermi_level_at_valence_band_top_eV": {"+1": -1.8, "0": 1.2, "-1": 4.52}, "formation_energy_with_fermi_level_in_mid_gap_eV": -0.28, "growth_for_these_energies": {"favours_the_defect": "most", "chemical_potentials_from_elements_at_0_K_eV": {"Al": -0.28, "Zn": 0.0}, "in_equilibrium_with": ["the phases into which the crystal would decompose, in its place", "elemental Zn", "solid ZnSe from the Materials Project", "solid ZnAl₂S₄ from the Materials Project"]}}, "ground_state": {"method": "r²SCAN", "program": "our DFT code", "energy_above_hull_meV_per_atom": 8, "magnetic_order": "none"}, "notes_on_the_results": {"notes": ["Aligned by the mean electrostatic potential, HSE06's valence-band top lies 0.42 eV below r²SCAN's, and its conduction-band bottom 0.21 eV above r²SCAN's, whose gap is 2.40 eV with the supercell's settings. Unless it is said below, a deep level stays put while those edges move, so its depth changes by that edge's shift.", "With r²SCAN, VASP also relaxed the states that are stable or nearly so in a larger supercell, of 96 atoms whose images lie 13.4 Å apart, and corrected them likewise. That changed their energies by −0.02 eV at +1 and +0.01 eV at −1. The results include those changes, while the structures and any other state's energy are the first cell's. Counting from the valence-band top, the first cell alone gave (+1/0) shallow, about 0.034 eV from the conduction-band bottom by a hydrogen-like model.", "The level (+1/0) is shallow: no deeper state of its electron was found by a search that began in PBEsol, and a hydrogen-like model with a calculated band mass of 0.19 free-electron masses binds it by roughly 0.034 eV. No negative state was found to be stable in the gap (though the crossing (+1/−1) lies only 0.13 eV inside the conduction band).", "At a charge of +1, it has 3 S at 2.28 Å and 1 Se at 2.37 Å, where Zn had 3 S at 2.34 Å and 1 Se at 2.42 Å.", "At a charge of −1 it or the atoms near it can rearrange, but the best such structure that was found misses being stable by 0.30 eV where it comes nearest: it has 3 S at 2.34 Å, 2 Zn at 2.60 to 2.76 Å and 1 Se at 2.72 Å, where Zn had 3 S at 2.34 Å and 1 Se at 2.42 Å, and lies 0.6 Å off the site, and 2 Zn atoms have moved 0.6 to 0.8 Å towards the defect's site.", "These energies put the crystal 8 meV per atom above its competing phases of other formulas, which is within the functional's error, so it is taken as level with them, which narrows the chemical potentials' range or fixes them.", "With the Fermi level less than 1.80 eV above the valence-band top its energy is below zero, so it would form until it had pushed the Fermi level back."]}, "run_times": {"this_property": ["Our DFT code, r²SCAN single point (8 atoms, 54 k-points): 4 s on 4 vCPUs (AMD EPYC).", "Our DFT code, HSE06 single point with band energies (8 atoms, 54 k-points, bands at 1 k-point): 17 s on 16 vCPUs (AMD EPYC).", "Our DFT code, r²SCAN single point with band energies (8 atoms, 108 k-points, bands at 4 k-points): 7 s on 4 vCPUs (AMD EPYC).", "Our DFT code, r²SCAN DFPT Γ-point phonons, permittivity and Born charges with their ground state (8 atoms, 5×5×5 k-mesh, 5×5×5 k-mesh for the density and further k-points of its own for the field's response): 19 s on 16 vCPUs (AMD EPYC).", "pydefect, finite-size charge corrections, 18 runs: 1 to 3 s each on 4 vCPUs (AMD EPYC), summing to 39 s.", "Its runs, timed or not, include those on the perfect crystal, and any on an element, but not those behind its hull of competing phases."]}}